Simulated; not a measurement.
{"formula": "Ba2SrBiO6", "space_group": "P-31c", "property": "relaxed structure and formation energy", "method": {"name": "r²SCAN", "program": "dft", "known_error": "On oxides and halides in our tests, it missed measured formation enthalpies by 0.07 eV per atom and volumes by 1% on average. Its competing phases and elements may have used any of our builds. Put on one zero, their energies agreed within 0.13 meV per atom in nine of ten, but about one magnetic run in fifty ended in another state."}, "notes": ["A learned potential took the relaxation's first steps, and DFT finished it. No distortion of lower symmetry was looked for, except any that an order of spins or orbitals brings, so the crystal may be unstable against one.", "The values with spin–orbit coupling rest on a further run, with no atom moved and the spins started along c. All the others leave it out. In our tests on four compounds of Pb, formation energies lay 0.12 eV per atom below measured enthalpies on average without the coupling, and 0.03 below with it.", "The hull is built from a list of measured and predicted phases of these elements, in the same method. Most of those were relaxed by a learned potential and then loosely by DFT, which in a few left the potential's cell as it was.", "Without spin–orbit coupling, which lowers free atoms of Tl, Pb, Bi and Po, the cohesive energy is too high.", "The states at the Fermi level are averaged over about 0.1 eV.", "The formation energy is relative to bcc Ba, fcc Sr (ferromagnetic in r²SCAN, unlike the real metal; the moments lower that metal by about 8 meV per Sr atom), rhombohedral Bi and O₂ molecules.", "Our list of phases has no other structure of this formula, so none was compared.", "r²SCAN can give a metal moments that are too large, or that the real one lacks, and can choose the wrong order."], "caution": "Some of these results are doubtful; see the notes after them.", "structure": {"cell": {"a": 6.299, "c": 11.319}, "sites": [["Ba", "4f", "1/3", "2/3", 0.5598], ["Sr", "2a", 0, 0, 0.25], ["Bi", "2c", "1/3", "2/3", 0.25], ["O", "12i", 0.0757, 0.3851, 0.1398]], "relaxed_in": "r²SCAN", "before_relaxation": {"source": "a calculated one from the Open Quantum Materials Database", "space_group": "P-31c", "cell": {"a": 6.273, "c": 11.362}, "sites": [["Ba", "4f", "1/3", "2/3", 0.56], ["Sr", "2a", 0, 0, 0.25], ["Bi", "2c", "1/3", "2/3", 0.25], ["O", "12i", 0.0758, 0.3812, 0.1384]]}}, "values": {"formation_energy_eV_per_atom": -2.114, "energy_above_hull_meV_per_atom": 137, "cohesive_energy_eV_per_atom": 4.63, "band_gap_eV": 0.0, "states_at_fermi_level_per_eV_per_atom": 0.67, "unenhanced_sommerfeld_coefficient_mJ_per_K2_per_mol_of_atoms": 1.57, "density_g_per_cm3": 5.7, "volume_Å3_per_atom": 19.45, "magnetic_order": "ferromagnetic", "kind_of_order_is_decided_in_this_method": false, "net_moment_μB_per_formula_unit": 1.0, "formation_energy_with_spin_orbit_eV_per_atom": -2.068, "band_gap_with_spin_orbit_eV": 0.0, "states_at_fermi_level_with_spin_orbit_per_eV_per_atom": 0.68, "dimensions_of_bonding": 3, "is_polar": false, "nearest_neighbours_Å": {"Bi–O": 2.11, "Sr–O": 2.55, "Ba–O": 2.59}, "neighbours": {"Ba": "6 O (3 at 2.59 and 3 at 2.83 Å) [BaO₆ octahedron, angles 63 to 108°]", "Sr": "6 O at 2.55 Å", "Bi": "6 O at 2.11 Å [BiO₆ octahedron, angles 87 to 97°]", "O": "1 Bi at 2.11 Å, 1 Sr at 2.55 Å and 2 Ba at 2.59 and 2.83 Å"}, "shortest_distances_of_other_pairs_Å": {"Ba–Bi": 3.51, "Sr–Bi": 3.64, "Ba–Ba": 3.88}, "lowest_mixture_of_other_formulas": [{"formula": "Ba3SrBi2O9", "space_group": "C2", "share_of_atoms": 0.75, "formation_energy_eV_per_atom": -2.187, "structure_is_from": "our own calculations"}, {"formula": "BaO2", "space_group": "I4/mmm", "share_of_atoms": 0.15, "formation_energy_eV_per_atom": -2.087, "structure_is_from": "the Materials Project"}, {"formula": "SrO", "space_group": "Fm-3m", "share_of_atoms": 0.1, "formation_energy_eV_per_atom": -2.976, "structure_is_from": "the Materials Project"}], "energy_above_that_mixture_meV_per_atom": 137}, "notes_on_the_results": {"notes": ["A rougher run with slight opposed spins ended close enough in energy to parallel spins that those may not be the lowest, so the kind of order isn't decided.", "Through its 6 O, Ba shares a face with 1 Bi, edges with 3 Ba, and corners with 6 Sr and 3 Bi. Through its 6 O, Sr shares edges with 3 Bi, and corners with 12 Ba. Through its 6 O, Bi shares faces with 2 Ba, edges with 3 Sr, and corners with 6 Ba.", "The crystal's carriers and moments are those of holes in its anions' p bands. A functional without exact exchange spreads such holes too far, and so can a hybrid on the same symmetric structure. A real crystal would probably trap them, on single anions or in bonds between two, and not be a magnetic metal."]}, "run_times": {"relaxation_and_ground_state": ["The learned potential PET-MAD, first guess at the structure, which DFT may not use (20 atoms): 12 s on 4 vCPUs (AMD EPYC).", "r²SCAN single point, 2 runs (20 atoms): 16 s (75 k-points, light settings) and 28 s (32 k-points, spin-polarised) on 4 vCPUs (Intel Xeon).", "r²SCAN single point, 8 runs (20 atoms): from 7 s (75 k-points, spin-polarised, light settings) to 55 s (320 k-points, spin-polarised) on 16 vCPUs, summing to 2.6 min.", "r²SCAN relaxation (20 atoms, 144 k-points, spin-polarised, 5 steps): 53 s on 16 vCPUs (Intel Xeon).", "r²SCAN single point with band energies, 2 runs (20 atoms, 320 k-points, spin-polarised): 22 s (bands at 72 k-points) and 51 s (bands at 9 k-points) on 16 vCPUs.", "r²SCAN single point with density of states (20 atoms, 75 k-points, 600-point k-mesh for the density of states, spin-polarised): 22 s on 16 vCPUs (AMD EPYC).", "r²SCAN+SOC single point with density of states (20 atoms, 75 k-points, 600-point k-mesh for the density of states): 2.6 min on 16 vCPUs (AMD EPYC).", "Together these used 2.1 vCPU-hours."]}}